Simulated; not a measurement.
{"material": "amorphous SiO₂/largely crystalline HfO₂ with an oxide layer of 75% Ge and 25% Ce", "family": "dipole layers between amorphous silica and largely crystalline hafnia", "design": {"dopant": "Ge", "codopant": "Ce", "share": 25}, "added_cations_1e14_per_cm2": {"Ce": 1.81, "Ge": 5.44}, "method": "Learned potentials made this structure. NEP89 quenched the two films, and PET-MAD relaxed them, and then, with every mass set to 25 u, melted the middle of the stack at 5000 K, held it at 3200 K for 4.5 ps, cooled it to 1400 K in 9 ps and then to 100 K, and relaxed it. r²SCAN at 500 eV (PAW, Γ point, dipole correction) then relaxed it for up to 12 steps, towards 0.12 eV/Å. Atoms tagged 0 stayed where the potentials put them, and those tagged 2 moved as one body. The undoped stacks' and crystalline oxides' values were calculated beforehand in the DFT code, with the same PAW files. A threshold shift is the vacuum step of a blank, which is the same stack with a layer of HfO₂, less this stack's.", "check_against_measurements": "This method missed its check: for six elements, differences between mean shifts were 0.32 V off, where 0.25 was allowed and predicting no change gives 0.44. That supports a large change's direction, and not its size. The other quantities are unchecked. No measured shift was compared for Ce. No measured shift was compared for Ge.", "limits": "There is no silicon channel, gate metal or fixed charge, and the layer was put at the interface by hand. The potentials have no explicit long-range electrostatics. PET-MAD's energies favour large dipoles more than r²SCAN's do, so it probably exaggerates differences between layers. The slab's free faces can set its gap. The melt's height is fixed by an assumed volume for each oxide, which the added thickness mostly repeats.", "note": "This is one small glass. Its step scatters from glass to glass by 0.6 to 1.2 V, depending on the layer, so only the mean of many is a prediction. A state's shares are as the DFT code divides it among the atoms, and another division would give other shares.", "zero_of_the_shifts": "The blank only adds HfO₂ to HfO₂, which should shift nothing, yet its vacuum step lies 0.26 ± 0.05 V from that of the stack with no layer, for an unknown cause. So the zero of these shifts is unsure by about that much, and those from the blank were mostly more negative than the measured ones.", "threshold_shift_of_all_cells_V": {"mean": -0.281, "standard_error": 0.07, "cells": 121, "mean_from_the_stack_with_no_layer": -0.006}, "r2SCAN": {"vacuum_step_hafnia_less_silica_eV": -1.938, "slab_gap_eV": 1.405, "highest_filled_state_shares": {"O": 0.95, "Si": 0.0, "Hf": 0.03, "Ge": 0.02, "Ce": 0.0}, "lowest_empty_state_shares": {"O": 0.04, "Si": 0.0, "Hf": 0.0, "Ge": 0.0, "Ce": 0.95}, "threshold_shift_V": 0.767, "largest_force_left_eV_per_angstrom": 0.101, "dopants": {"Ce": {"effective_coordination_number": 5.49, "oxygen_bond_angstrom": 2.234, "share_of_its_oxygens_on_Si": 0.08, "share_of_its_oxygens_on_Hf": 0.92}, "Ge": {"effective_coordination_number": 4.04, "oxygen_bond_angstrom": 1.759, "share_of_its_oxygens_on_Si": 0.21, "share_of_its_oxygens_on_Hf": 0.47}}, "Si_O_Si_bridges": 45, "oxygens_on_one_Si": 6, "O_O_bonds": 0}, "structure_from_the_learned_potentials": {"cell_angstrom": [10.5, 10.5, 29.0], "elements": "O O O O O Si Si O O O O O O O Si O O Si O O O Si Si Si Si O O Si O O O Si O Si O O O O O O O Si O O O Si O Si O O Si Si O O Si O Si O O Si Si O O O Si O Si O O Si O Si Hf Hf Hf Hf Hf O O O O Hf O O Hf O Hf Hf Hf O O O O Hf O Hf O O O O O O O O O O O O O O O Hf Hf O Hf O Hf O O O Hf O Hf O O O O Hf O Hf O Hf Hf Hf O O O O O O O O O Hf O O O O Ge O Ge O O O O Ge O O O Ce Ge O Ce O Ge O O Ge", "tags": "111011110011111000011110100010110000011011011000010000010010110001100001212121212122212122111222111222212211211212212212111122111111212212212211111111111111111111111111", "positions_angstrom": [[2.952, 8.427, 12.907], [2.271, 7.615, 10.34], [2.214, 4.322, 9.847], [6.349, 4.383, 5.651], [7.029, 8.953, 9.206], [2.99, 7.294, 11.774], [0.972, 5.081, 12.96], [4.562, 7.13, 11.342], [3.03, 7.819, 6.003], [0.044, 4.913, 8.382], [10.202, 0.346, 9.784], [8.394, 4.408, 11.88], [8.343, 9.928, 11.466], [6.001, 5.079, 11.349], [1.961, 0.406, 11.766], [4.617, 9.996, 6.172], [5.6, 1.878, 5.657], [1.66, 4.864, 8.438], [2.139, 3.711, 7.406], [10.126, 5.844, 13.559], [7.263, 7.489, 11.335], [5.53, 3.56, 11.508], [2.47, 8.897, 9.367], [7.954, 4.515, 5.915], [5.985, 6.574, 10.808], [3.749, 8.804, 8.352], [10.024, 2.492, 7.337], [2.183, 3.877, 5.785], [5.997, 2.706, 10.186], [4.959, 3.397, 7.731], [0.474, 10.344, 12.159], [9.51, 3.364, 11.346], [3.728, 3.622, 5.355], [8.817, 10.15, 6.052], [9.662, 0.844, 5.32], [1.021, 2.878, 5.189], [1.15, 9.013, 8.35], [6.586, 9.775, 16.76], [6.209, 6.521, 9.191], [2.187, 6.271, 7.843], [0.421, 4.053, 11.821], [2.826, 2.96, 10.501], [5.723, 0.973, 8.13], [9.466, 8.371, 9.759], [2.598, 10.102, 10.48], [6.803, 7.678, 8.202], [1.872, 5.429, 5.376], [10.202, 9.527, 8.834], [5.679, 7.827, 7.033], [1.798, 1.942, 11.214], [5.149, 3.364, 6.103], [10.038, 2.383, 5.709], [9.385, 9.998, 7.553], [8.171, 4.303, 7.531], [5.798, 0.552, 6.548], [3.606, 2.047, 9.41], [9.48, 3.697, 8.279], [8.848, 3.365, 5.169], [9.309, 1.836, 11.832], [4.233, 8.568, 6.838], [8.019, 8.67, 10.492], [9.248, 3.213, 9.766], [7.244, 10.468, 6.168], [8.555, 5.945, 5.399], [9.135, 7.288, 6.118], [4.932, 8.182, 14.992], [5.115, 2.268, 8.88], [8.223, 7.359, 7.477], [0.26, 7.228, 6.296], [1.817, 6.752, 6.331], [8.934, 8.699, 5.317], [9.674, 0.365, 11.328], [0.965, 1.346, 23.395], [5.334, 4.798, 19.704], [3.56, 3.096, 22.31], [10.491, 1.39, 19.67], [8.808, 6.596, 22.286], [3.945, 1.352, 18.155], [2.443, 4.845, 22.014], [9.13, 3.101, 20.106], [7.688, 4.847, 22.002], [2.641, 6.438, 18.255], [4.93, 3.1, 23.783], [7.372, 10.09, 23.82], [6.224, 1.344, 23.406], [9.147, 1.27, 18.184], [3.56, 6.598, 22.307], [7.942, 3.154, 18.374], [8.806, 10.096, 22.286], [2.117, 3.094, 23.831], [9.382, 3.264, 14.014], [1.808, 8.331, 18.11], [2.674, 6.28, 16.202], [6.225, 4.846, 23.403], [10.175, 3.096, 23.762], [0.969, 4.843, 23.396], [2.485, 10.084, 16.018], [6.38, 10.018, 19.664], [1.216, 6.509, 19.844], [4.97, 1.352, 21.824], [4.97, 8.346, 21.823], [7.374, 6.596, 23.817], [2.115, 6.596, 23.823], [3.824, 10.02, 20.041], [7.689, 8.345, 21.999], [10.217, 1.349, 21.805], [3.882, 3.061, 20.15], [1.457, 1.461, 17.769], [10.218, 8.35, 21.807], [6.727, 4.763, 18.248], [9.094, 10.169, 20.161], [6.226, 8.343, 23.401], [7.912, 6.448, 18.375], [7.373, 3.097, 23.819], [0.969, 8.347, 23.394], [3.848, 6.68, 20.094], [3.558, 10.099, 22.306], [4.929, 10.099, 23.778], [6.4, 2.967, 19.905], [2.114, 10.096, 23.827], [3.627, 9.54, 14.435], [9.121, 6.561, 20.167], [5.245, 1.338, 19.661], [6.608, 1.467, 17.818], [10.176, 6.597, 23.761], [4.929, 6.598, 23.783], [1.458, 4.775, 18.129], [5.121, 8.325, 19.775], [7.648, 0.964, 15.048], [2.592, 10.234, 18.178], [3.997, 4.811, 18.257], [0.069, 4.817, 19.692], [8.806, 3.097, 22.287], [2.676, 3.132, 18.423], [2.442, 1.348, 22.012], [10.217, 4.844, 21.809], [1.185, 3.025, 19.882], [2.444, 8.35, 22.013], [4.968, 4.851, 21.824], [1.21, 10.287, 19.687], [10.173, 10.102, 23.76], [7.688, 1.345, 22.008], [6.41, 6.766, 19.728], [7.913, 10.197, 18.37], [8.801, 8.389, 18.147], [7.213, 5.171, 14.406], [4.443, 4.943, 14.41], [4.804, 0.544, 15.093], [5.746, 8.233, 16.49], [1.703, 4.245, 14.184], [5.889, 3.969, 14.438], [5.825, 2.932, 15.816], [2.887, 3.307, 16.271], [10.387, 1.171, 15.285], [9.241, 4.929, 18.218], [6.162, 1.147, 16.006], [6.062, 3.028, 12.946], [8.549, 3.214, 16.505], [2.122, 6.042, 12.368], [1.844, 1.626, 15.297], [8.683, 4.806, 13.569], [3.908, 3.486, 11.58], [0.077, 8.333, 19.603], [2.724, 0.552, 13.217], [2.964, 4.835, 15.334], [6.896, 7.01, 16.756], [4.489, 8.248, 17.823], [8.924, 2.129, 15.255]]}, "structure_after_r2SCAN": {"cell_angstrom": [10.5, 10.5, 29.0], "elements": "O O O O O Si Si O O O O O O O Si O O Si O O O Si Si Si Si O O Si O O O Si O Si O O O O O O O Si O O O Si O Si O O Si Si O O Si O Si O O Si Si O O O Si O Si O O Si O Si Hf Hf Hf Hf Hf O O O O Hf O O Hf O Hf Hf Hf O O O O Hf O Hf O O O O O O O O O O O O O O O Hf Hf O Hf O Hf O O O Hf O Hf O O O O Hf O Hf O Hf Hf Hf O O O O O O O O O Hf O O O O Ge O Ge O O O O Ge O O O Ce Ge O Ce O Ge O O Ge", "tags": "111011110011111000011110100010110000011011011000010000010010110001100001212121212122212122111222111222212211211212212212111122111111212212212211111111111111111111111111", "positions_angstrom": [[3.01, 8.392, 12.836], [2.286, 7.59, 10.309], [2.248, 4.319, 9.837], [6.349, 4.383, 5.651], [7.028, 8.945, 9.218], [3.044, 7.251, 11.712], [1.074, 5.033, 12.917], [4.607, 7.095, 11.28], [3.03, 7.819, 6.003], [0.044, 4.913, 8.382], [10.213, 0.343, 9.783], [8.468, 4.398, 11.916], [8.364, 9.912, 11.467], [6.058, 5.048, 11.353], [1.984, 0.391, 11.743], [4.617, 9.996, 6.172], [5.6, 1.878, 5.657], [1.66, 4.864, 8.438], [2.139, 3.711, 7.406], [10.267, 5.801, 13.584], [7.3, 7.46, 11.326], [5.573, 3.532, 11.494], [2.469, 8.884, 9.353], [7.954, 4.515, 5.915], [6.038, 6.534, 10.789], [3.749, 8.804, 8.352], [10.024, 2.492, 7.337], [2.183, 3.877, 5.785], [6.018, 2.694, 10.162], [4.959, 3.397, 7.731], [0.5, 10.334, 12.151], [9.554, 3.352, 11.332], [3.728, 3.622, 5.355], [8.817, 10.15, 6.052], [9.662, 0.844, 5.32], [1.021, 2.878, 5.189], [1.15, 9.013, 8.35], [6.806, 9.679, 16.592], [6.25, 6.491, 9.175], [2.187, 6.271, 7.843], [0.477, 4.05, 11.764], [2.853, 2.955, 10.496], [5.723, 0.973, 8.13], [9.478, 8.365, 9.754], [2.611, 10.084, 10.468], [6.803, 7.678, 8.202], [1.872, 5.429, 5.376], [10.202, 9.527, 8.834], [5.679, 7.827, 7.033], [1.827, 1.933, 11.217], [5.149, 3.364, 6.103], [10.038, 2.383, 5.709], [9.385, 9.998, 7.553], [8.171, 4.303, 7.531], [5.798, 0.552, 6.548], [3.615, 2.033, 9.405], [9.48, 3.697, 8.279], [8.848, 3.365, 5.169], [9.341, 1.826, 11.83], [4.233, 8.568, 6.838], [8.036, 8.655, 10.49], [9.249, 3.202, 9.763], [7.244, 10.468, 6.168], [8.555, 5.945, 5.399], [9.135, 7.288, 6.118], [5.066, 8.091, 14.864], [5.119, 2.266, 8.872], [8.223, 7.359, 7.477], [0.26, 7.228, 6.296], [1.817, 6.752, 6.331], [8.934, 8.699, 5.317], [9.692, 0.351, 11.326], [1.198, 1.212, 23.256], [5.532, 4.682, 19.564], [3.792, 2.963, 22.172], [10.696, 1.26, 19.535], [9.041, 6.462, 22.148], [4.143, 1.216, 18.021], [2.676, 4.711, 21.876], [9.345, 2.972, 19.971], [7.921, 4.713, 21.864], [2.821, 6.303, 18.144], [5.163, 2.967, 23.645], [7.605, 9.957, 23.682], [6.457, 1.211, 23.268], [9.348, 1.141, 18.048], [3.793, 6.464, 22.169], [8.129, 3.039, 18.25], [9.039, 9.962, 22.147], [2.35, 2.96, 23.693], [9.618, 3.217, 13.976], [1.993, 8.197, 17.992], [2.822, 6.178, 16.098], [6.458, 4.712, 23.265], [10.407, 2.962, 23.623], [1.202, 4.71, 23.258], [2.624, 9.977, 15.904], [6.596, 9.885, 19.519], [1.417, 6.373, 19.717], [5.202, 1.219, 21.686], [5.203, 8.213, 21.685], [7.606, 6.462, 23.679], [2.348, 6.463, 23.685], [4.037, 9.894, 19.921], [7.922, 8.212, 21.861], [10.45, 1.216, 21.667], [4.099, 2.935, 20.009], [1.656, 1.35, 17.612], [10.45, 8.216, 21.668], [6.92, 4.645, 18.124], [9.311, 10.043, 20.013], [6.459, 8.21, 23.263], [8.104, 6.329, 18.232], [7.606, 2.964, 23.681], [1.202, 8.213, 23.256], [4.066, 6.555, 19.951], [3.791, 9.966, 22.168], [5.162, 9.966, 23.64], [6.606, 2.842, 19.78], [2.347, 9.963, 23.689], [3.769, 9.463, 14.33], [9.328, 6.416, 20.019], [5.455, 1.212, 19.522], [6.796, 1.342, 17.696], [10.408, 6.464, 23.623], [5.162, 6.464, 23.645], [1.649, 4.638, 18.003], [5.336, 8.211, 19.643], [7.742, 0.913, 14.824], [2.808, 10.087, 18.052], [4.19, 4.687, 18.124], [0.259, 4.684, 19.551], [9.039, 2.963, 22.148], [2.878, 3.001, 18.301], [2.674, 1.215, 21.873], [10.45, 4.711, 21.67], [1.397, 2.889, 19.752], [2.677, 8.216, 21.875], [5.2, 4.717, 21.686], [1.424, 10.17, 19.533], [10.406, 9.968, 23.622], [7.921, 1.212, 21.87], [6.622, 6.658, 19.594], [8.123, 10.07, 18.219], [9.005, 8.262, 18.016], [7.378, 5.052, 14.453], [4.609, 4.882, 14.345], [4.943, 0.447, 14.995], [5.908, 8.169, 16.346], [1.845, 4.157, 14.091], [6.035, 3.881, 14.399], [5.931, 2.824, 15.757], [3.043, 3.204, 16.149], [10.502, 1.02, 15.197], [9.437, 4.799, 18.064], [6.318, 1.053, 15.886], [6.148, 2.956, 12.898], [8.657, 3.055, 16.373], [2.218, 5.994, 12.329], [1.948, 1.528, 15.228], [8.844, 4.751, 13.59], [3.948, 3.459, 11.579], [0.274, 8.206, 19.463], [2.787, 0.513, 13.18], [3.113, 4.738, 15.222], [7.001, 6.91, 16.678], [4.663, 8.246, 17.696], [9.058, 2.009, 15.099]]}, "run_times": ["melt and quench of 2 cells with the learned potential PET-MAD, 64 runs (168 atoms): 2,099 to 6,248 s each on 4 vCPUs (AMD EPYC, Intel Xeon).", "r²SCAN relaxation, 127 runs (168 atoms): 336 to 10,335 s each on 16 vCPUs (AMD EPYC, Intel Xeon).", "HSE06 single point, 4 runs (168 atoms): 605 to 1,280 s each on 16 vCPUs (AMD EPYC, Intel Xeon)."]}